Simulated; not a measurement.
{"formula": "ScTiSbO6", "space_group": "P-31c", "property": "point defect", "of": {"defect": "interstitial H"}, "method": {"name": "r²SCAN supercell at one k-point, searched from several starting structures in PBEsol, corrected for its size, and set against HSE06's band edges", "program": "VASP 6.6.1, with our DFT code for the band edges and the permittivity, and pydefect 0.10.1 for the correction"}, "notes": ["Charges from +1 to −1 were calculated, in a supercell of 72 atoms whose images lie 10.2 Å apart. There, at one mean-value k-point, away from Γ, VASP relaxed ten defect structures with PBEsol, and then, with r²SCAN, the best at each charge that the defect held. A relaxation stops, often at its first step in the second functional, once it is predicted to gain under 4 meV more in the first or 8 meV in the second, and that gain is counted. One that runs out of steps may have up to 50 meV left. The size correction (after Kumagai and Oba) uses a static permittivity of 27 to 28 by axis.", "Only its likeliest places were calculated, so a lower one may have been missed. Only the nearest neighbours are listed, so longer bonds may be left out. In such a compound of Ti, HSE06's gap may be too wide as well as too narrow, and the levels' depths err with it. The edges' error also passes into the formation energies of charged states, and of those with a shallow or localised carrier.", "The remaining notes are on the crystal's structure and ground state.", "In a wide-gap oxide of Ti, V, Nb, Ta, Mo or W, the gap in r²SCAN is typically 0 to 15% below the measured edge of absorption, by our tests."], "caution": "Some of these results are doubtful; see the notes after them.", "structure": {"cell": {"a": 5.103, "c": 9.12}, "sites": [["Sc", "2b", 0, 0, 0], ["Ti", "2c", "1/3", "2/3", 0.25], ["Sb", "2d", "2/3", "1/3", 0.25], ["O", "12i", 0.0025, 0.3497, 0.1334]], "relaxed_in": "r²SCAN", "starting_structure": "a calculated one from the Alexandria database"}, "values": {"host_band_gap_eV": 4.44, "stable_charges": [1, 0], "further_charges_may_be_stable": true, "transition_levels": [{"charges": "+1/0", "above_valence_band_eV": 3.71, "below_conduction_band_eV": 0.72, "kind": "electron localised at the defect"}], "formation_energy_with_fermi_level_at_valence_band_top_eV": {"+1": -2.7, "0": 1.01}, "formation_energy_with_fermi_level_in_mid_gap_eV": -0.48, "growth_for_these_energies": {"favours_the_defect": "most", "chemical_potentials_from_elements_at_0_K_eV": {"H": -0.71}, "in_equilibrium_with": ["H₂ gas at 1000 K and 1 bar"]}, "unpaired_electrons": {"+1": 0, "0": 1}, "capture_of_a_carrier": {"charge_before": 0, "captures": "hole", "zero_phonon_line_eV": 3.71, "relaxation_energy_eV": 0.84, "mean_phonon_energy_meV": 79, "huang_rhys_factor": 10.6, "classical_barrier_to_nonradiative_capture_eV": 2.47, "emission_peak_if_radiative_eV": 2.88, "emission_width_at_300_K_eV": 0.64}}, "ground_state": {"method": "r²SCAN", "program": "our DFT code", "energy_above_hull_meV_per_atom": 58, "magnetic_order": "none"}, "notes_on_the_results": {"notes": ["Aligned by the mean electrostatic potential, HSE06's valence-band top lies 0.73 eV below r²SCAN's, and its conduction-band bottom 0.53 eV above r²SCAN's, whose gap is 3.17 eV with the supercell's settings. These values leave out spin–orbit coupling, which hardly changes the ground state's gap. Unless it is said below, a deep level stays put while those edges move, so its depth changes by that edge's shift.", "At the level (+1/0) the electron is localised on a single Ti (one with 6 O neighbours). Its energy is taken from the orbital that it fills, in the distorted cell with that orbital empty, since r²SCAN would spread it out, and moves with the conduction-band bottom from r²SCAN to HSE06. It isn't known whether the defect can turn negative, since no starting structure put a second electron into the first one's distortion.", "At a charge of +1, it has 1 O at 1.10 Å. At a charge of 0 the defect has the localised electron. 84% of its orbital is on one Ti. The Ti's 6 bonds to O, of 1.87 to 2.17 Å, lengthen by between 0.01 and 0.14 Å.", "At a charge of 0 the defect can capture a hole from the valence-band top, which frees 3.71 eV. The atoms then move, by 1.3 amu^½ Å in mass-weighted distance, and give 0.84 eV to phonons, so the emission peaks at 2.88 eV. Of that relaxation, 0.33 eV is the correction for the cell's size, mostly for the ions' polarisation beyond it. The motion and its forces are only those within the cell. By the forces that set off that motion, the phonons' mean energy is 79 meV, and so the Huang–Rhys factor is 11. That makes the band 0.61 eV wide at half its height in the cold, and 0.64 eV at 300 K. The two states' parabolas cross 2.5 eV up, which is the classical barrier to capture without light. Any error in HSE06's gap passes into these energies. Stiff modes rule the phonons' mean energy, so the Huang–Rhys factor is a lower bound. The hole is taken from its band's edge, though by this method it first traps itself in this crystal, by 0.67 eV, which would lower the zero-phonon line by as much. In our tests in GaN, this method's emission peaks were 0.15 to 0.9 eV too low.", "By this method an electron also traps itself in the perfect crystal, by 0.42 eV, so no more than the rest of its depth binds it to the defect.", "With the Fermi level at the valence-band top, the formation energy is 6.71 eV at a charge of −1. By these runs that charge is never stable, and in a larger cell the defect may not keep it.", "H₂ is taken as no richer than at 1000 K and 1 bar, and all else is at 0 K. Steam and hydrogen's other gaseous compounds are counted only as solids at 0 K, so in a crystal that hydrogen reduces easily the true formation energy is higher. With the Fermi level less than 2.70 eV above the valence-band top its energy is below zero, so it would form until it had pushed the Fermi level back."], "on_the_method": {"known_error": "This sort of defect wasn't checked systematically, but donors' levels deeper than 0.1 eV were 0.4 eV from measured ones on average, and anion vacancies' 0.6 eV; formation energies were 0.5 eV off for Schottky and Frenkel pairs, nearly all in halides, and a like calculation of neutral oxygen vacancies was 0.8 eV off."}}, "run_times": {"this_property": ["Our DFT code, r²SCAN single point (18 atoms, 48 k-points): 11 s on 4 vCPUs (Intel Xeon).", "Our DFT code, HSE06 single point with band energies (18 atoms, 32 k-points, bands at 1 k-point): 31 s on 16 vCPUs (Intel Xeon).", "Our DFT code, r²SCAN single point with band energies (18 atoms, 144 k-points, bands at 4 k-points): 23 s on 4 vCPUs (Intel Xeon).", "Our DFT code, r²SCAN DFPT Γ-point phonons, permittivity and Born charges with their ground state (18 atoms, 48 k-points, further k-points of its own for the field's response): 26 s on 16 vCPUs (AMD EPYC).", "pydefect, finite-size charge corrections, 17 runs: 1 to 3 s each on 4 vCPUs (AMD EPYC), summing to 32 s.", "Its runs, timed or not, include those on the perfect crystal, and any on an element, but not those behind its hull of competing phases."]}}